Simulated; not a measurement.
{"formula": "Nb6VRh", "space_group": "Pm-3", "property": "orbital make-up of the electronic states", "method": {"name": "r²SCAN, with Löwdin's projections of the states", "program": "our DFT code", "known_error": "In our tests on 61 crystals, our DFT code and VASP agreed within 0.05 eV on a centre and 1 point on a share nine times in ten, but another choice of orbitals often changes a share by 10 to 60% of itself, and typically moves a centre by 0.1 eV, or by 0.3 for an early metal's d and 0.7 for a metal's p."}, "notes": ["Our DFT code projects the states on free atoms' orbitals, made orthogonal by Löwdin's method, and our own script averages over energy, so counts and shares are approximate.", "A shell's centre is the mean energy of the middle 80% of its filled states, over all its element's atoms, and its marks are the means around their 10% and 90% points. Its count includes its share of the bonds, so a formally empty shell has one too.", "Energies are from the Fermi level, and states are counted down to −12 eV, or −17 for Nb 4d and V 3d. A shell may have gaps between its marks, so its centre is a mean and needn't be a level. Weight in a distant band can pull a mark far out, and the centre too.", "Densities of states are of both spins, and are converged to about 5%, except beside narrow peaks and in dips. Those at the Fermi level are averaged over about 0.1 eV, so beside a steep edge they take in its tail.", "The rest of the states lies in shells that aren't named, such as most elements' outer s, or in no orbital, as between the atoms. Most metals' empty p shells aren't projected on, so their neighbours' counts and shares take in part of that weight.", "The remaining notes are on the crystal's structure and ground state.", "r²SCAN can give a metal moments that are too large, or that the real one lacks, and can choose the wrong order."], "structure": {"cell": {"a": 5.161}, "sites": [["Nb", "6f", 0.2499, 0, 0.5], ["V", "1a", 0, 0, 0], ["Rh", "1b", 0.5, 0.5, 0.5]], "relaxed_in": "r²SCAN", "starting_structure": "a calculated one from the Alexandria database"}, "values": {"filled_shells": {"Nb 4d": {"electrons_per_atom": 4.2, "centre_eV": -2.0, "lower_mark_eV": -3.9, "upper_mark_eV": -0.5}, "V 3d": {"electrons_per_atom": 3.7, "centre_eV": -1.37, "lower_mark_eV": -2.9, "upper_mark_eV": -0.3}, "Rh 4d": {"electrons_per_atom": 8.1, "centre_eV": -3.14, "lower_mark_eV": -4.1, "upper_mark_eV": -1.6}}, "states_at_the_fermi_level_per_eV_per_atom": 1.01, "mean_states_per_eV_per_atom_in_ranges_from_the_fermi_level": {"−1.5 to 0 eV": 1.14, "−0.3 to 0 eV": 0.94, "0 to 0.3 eV": 0.94, "0 to 1.5 eV": 0.91}, "shares_at_the_fermi_level_percent": {"Nb 4d": 65, "V 3d": 17, "Rh 4d": 4, "the rest": 13}, "states_at_the_fermi_level_per_eV_per_atom_of_its_element": {"Nb 4d": 0.88, "V 3d": 1.38, "Rh 4d": 0.36}}, "ground_state": {"method": "r²SCAN", "program": "our DFT code", "energy_above_hull_meV_per_atom": 35, "magnetic_order": "ferromagnetic"}, "notes_on_the_results": {"notes": ["Within 1.5 eV of the Fermi level the density of states, per eV and atom and averaged over about 0.1 eV, is highest (1.33) at the lower end of that range. Within 1.5 eV of the Fermi level it is lowest (0.68) at +0.90 eV."]}, "run_times": {"this_property": ["Our DFT code, r²SCAN single point with density of states, 2 runs (8 atoms, 13×13×13 k-mesh for the density of states, spin-polarised): 20 s (7×7×7 k-mesh) and 48 s (11×11×11 k-mesh) on 16 vCPUs (Intel Xeon)."]}}